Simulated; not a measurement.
{"formula": "C32H28CaO14PbS4", "space_group": "C2/m", "property": "effective masses", "method": {"name": "r²SCAN+rVV10 without spin–orbit coupling or phonons, as the bare bands' conductivity masses, averaged over each edge's carriers at 300 K", "program": "The DFT code and BoltzTraP2 26.3.1"}, "notes": ["A carrier's mass is the harmonic mean over directions.", "The distance to the next band is the least at one k-point, among the states within 0.1 eV of the edge.", "A density-of-states mass gives the effective density of states at 300 K, and can lie under the conductivity mass where a band isn't parabolic.", "Spin–orbit coupling on its heavy atoms can change the masses markedly.", "Values are capped at 50 mₑ. A heavier mass is only rough, and the interpolation's noise can make it far too light.", "Coordinates of k are in the reciprocal axes of the conventional cell.", "The remaining notes are on the crystal's structure and ground state.", "The gap in r²SCAN+rVV10 is typically 20 to 30% too narrow, by our tests."], "caution": "Some of these results are doubtful; see the notes after them.", "values": {"electron_mass_mₑ": 4.8, "electron_masses_by_direction_mₑ": {"at 12° from the normal to the ab plane": 2.0, "along b": 14, "at 12° from a": 21}, "electron_mass_within_layers_mₑ": 3.6, "electron_density_of_states_mass_mₑ": 5.3, "effective_density_of_conduction_states_at_300_K_per_cm3": 3e+20, "conduction_bottom_at": "Γ", "distance_to_the_next_conduction_band_eV": 0.01, "hole_mass_mₑ": 22, "hole_masses_by_direction_mₑ": {"at 7° from [10−1]": 9.2, "at 14° from [101]": 38, "along b": "over 50"}, "hole_mass_within_layers_mₑ": 15, "hole_density_of_states_mass_mₑ": 9.6, "effective_density_of_valence_states_at_300_K_per_cm3": 7.5e+20, "valence_top_at": "zone-boundary point k = (0.5, 0.5, −0.5)", "distance_to_the_next_valence_band_eV": 0.59}, "structure": {"cell": {"a": 11.101, "b": 23.36, "c": 8.164, "beta": 128.5}, "sites": [["Ca", "2a", 0, 0, 0], ["Pb", "2c", 0, 0, 0.5], ["H", "8j", 0.042, 0.4426, 0.184], ["H", "8j", -0.0078, 0.2604, 0.8326], ["H", "8j", -0.0279, 0.4472, 0.3321], ["H", "8j", 0.1178, 0.1252, 0.1384], ["H", "8j", 0.1356, 0.4026, 0.4187], ["H", "8j", 0.1379, 0.3393, 0.0989], ["H", "8j", 0.245, 0.2966, 0.6063], ["C", "8j", 0.073, 0.442, 0.3395], ["C", "8j", 0.0783, 0.2857, 0.8423], ["C", "8j", 0.1119, 0.2745, 0.7074], ["C", "8j", 0.1547, 0.0896, 0.8521], ["C", "8j", 0.1581, 0.3293, 0.9881], ["C", "8j", 0.2009, 0.1504, 0.1412], ["C", "8j", 0.2216, 0.3057, 0.7142], ["C", "8j", 0.2329, 0.1383, 1.0043], ["O", "4i", 0.2621, 0, 0.3033], ["O", "8j", 0.0424, 0.0652, 0.829], ["O", "8j", 0.0977, 0.1939, 0.4704], ["O", "8j", 0.2048, 0.0751, 0.757], ["S", "4h", 0, 0.2249, 0.5], ["S", "4i", 0.2969, 0, 0.5154]], "relaxed_in": "r²SCAN+rVV10", "starting_structure": "a measured one from the Crystallography Open Database"}, "ground_state": {"method": "r²SCAN+rVV10", "program": "dft", "energy_above_hull_meV_per_atom": 217, "magnetic_order": "none"}, "notes_on_the_results": {"notes": ["Holes, whose edge lies at the zone-boundary point k = (0.5, 0.5, −0.5): 9.25 mₑ at 7° from [10−1], 37.6 at 14° from [101] and 36000 along b, with a harmonic mean of 22.3. Within the layers the mass runs from 9.25 mₑ at 7° from [10−1] to 37.6 at 14° from [101], with a harmonic mean of 14.8. Their density-of-states mass, with all bands and valleys, is 9.60 mₑ. At the edge's own wavevector, the next band lies 0.60 eV lower. Among the states within 0.1 eV of the edge, that vertical distance falls to about 0.59 eV."], "on_the_method": {"known_error": "We have no test on bands as narrow as its electrons' and holes', whose masses depend strongly on the functional, and whose real carriers often hop as small polarons."}}, "run_times": {"this_property": ["r²SCAN+rVV10 single point with band energies, 6 runs (80 atoms, 12 k-points): from 12 s (bands at 1 k-point) to 2.5 min (bands at 320 k-points) on 16 vCPUs, summing to 7.4 min.", "BoltzTraP2, band interpolation and Boltzmann transport (80 atoms, 3 bands, 418 irreducible k-points): 3 s on 4 vCPUs (AMD EPYC).", "Together these used 2.0 vCPU-hours."]}}